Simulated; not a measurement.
{"formula": "ReO3F", "space_group": "P2/c", "property": "Bader charges", "method": {"name": "r²SCAN+rVV10, with Bader's analysis of the density", "program": "our DFT code", "known_error": "In our tests on over 100 crystals, our DFT code's and VASP's mean charges of an element differed by 0.01 e in the median, and by about 0.3 e at most, in perchlorates, where our DFT code's match a calculation with all the electrons."}, "notes": ["Sites are numbered by element in the order of the structure's list, and are given only where an element's atoms differ by 0.05 e or more.", "A Bader charge is not an oxidation state: in a salt it's usually smaller, and in an alloy it also counts how the atoms share the space.", "Our own script averages the atoms' charges, and gives any maximum of the density on a bond between two like atoms of a non-metal or metalloid to those atoms.", "The values leave out spin–orbit coupling.", "The remaining notes are on the crystal's structure and ground state.", "The gap in r²SCAN+rVV10 is typically 20 to 30% too narrow, by our tests."], "values": {"mean_charges_e": {"Re": 3.06, "O": -0.78, "F": -0.71}, "charges_of_unlike_sites_e": {"O1": -0.96, "O2": -0.7, "O3": -0.97, "O4": -0.69, "O5": -0.7}, "mean_basin_volumes_Å3": {"Re": 9.2, "O": 15.0, "F": 13.3}}, "structure": {"cell": {"a": 6.741, "b": 5.906, "c": 10.182, "beta": 90.05}, "sites": [["Re", "2e", 0, 0.0553, 0.25], ["Re", "4g", 0.3344, 0.2834, 0.8644], ["O", "2f", 0.5, 0.5507, 0.25], ["O", "4g", 0.1494, 0.2298, 0.1652], ["O", "4g", 0.1655, 0.032, 0.8908], ["O", "4g", 0.1881, 0.4993, 0.9107], ["O", "4g", 0.485, 0.2412, 0.9937], ["F", "2f", 0.5, 0.9553, 0.25], ["F", "4g", 0.1669, 0.234, 0.6877]], "relaxed_in": "r²SCAN+rVV10", "starting_structure": "a calculated one from the Materials Project"}, "ground_state": {"method": "r²SCAN+rVV10", "program": "our DFT code", "energy_above_hull_meV_per_atom": 0, "magnetic_order": "none"}, "run_times": {"this_property": ["Our DFT code, r²SCAN+rVV10 single point with Bader charges (30 atoms, 96 k-points): 24 s on 16 vCPUs (AMD EPYC)."]}}